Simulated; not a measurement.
{"formula": "BiTeCl", "space_group": "P6_3mc", "property": "refractive index and optical absorption", "method": {"name": "r²SCAN with spin–orbit coupling, by independent particles, with the shift that would give HSE06's gap without the coupling, and without excitons, local fields or phonons", "program": "dft", "known_error": "In our tests it missed 15 measured gaps of compounds of Tl, Pb or Bi by 0.4 eV on average, mostly too low, and eight refractive indices were 4% too high."}, "notes": ["Each transition is smeared by 0.1 eV, which limits how well an onset is placed.", "Local fields would lower the index and the absorption most for light polarised perpendicular to its layers. In our tests on four layered semiconductors, that index less the one within the layers was 0.2 to 0.6 too high, so a large birefringence may be half the real one, and a small one many times too small or of the wrong sign.", "The remaining notes are on the crystal's structure and ground state.", "Without spin–orbit coupling, the gap in r²SCAN+rVV10 of a compound of Pb, Bi or Po can be far wider than the real one, as it is in PbTe and Bi₂Te₃.", "With spin–orbit coupling a gap in r²SCAN+rVV10 is usually too narrow, so it needn't be nearer the real one than the gap without."], "structure": {"cell": {"a": 4.257, "c": 12.628}, "sites": [["Bi", "2b", "1/3", "2/3", 0], ["Te", "2b", "1/3", "2/3", 0.3619], ["Cl", "2a", 0, 0, 0.1324]], "relaxed_in": "r²SCAN+rVV10", "starting_structure": "a calculated one from the Materials Project"}, "values": {"refractive_index_at_long_wavelengths": 3.26, "electronic_permittivity": 10.6, "refractive_index_at_589_nm": 3.54, "refractive_index_at_589_nm_by_polarisation": {"across c": 3.73, "along c": 3.19}, "birefringence_at_long_wavelengths": 0.626, "birefringence_at_589_nm": 0.541, "abbe_number": null, "onset_of_direct_absorption_at_1_per_μm_eV": 0.97, "onset_above_band_gap_eV": 0.08, "onset_of_direct_absorption_at_10_per_μm_eV": 1.63, "direct_absorption_at_589_nm_per_μm": 19, "efficiency_of_an_ideal_solar_cell_0.5_μm_thick_by_direct_absorption_percent": 27.2}, "ground_state": {"method": "r²SCAN+rVV10", "program": "dft", "energy_above_hull_meV_per_atom": 0, "magnetic_order": "none"}, "notes_on_the_results": {"notes": ["Every transition is moved up by 0.28 eV, which without the coupling would make the least direct gap 1.84 eV, as in HSE06. The coupling narrows r²SCAN's least direct gap by 0.92 eV, to 0.64 eV, which the shift makes 0.92 eV. It narrows r²SCAN's band gap by 0.92 eV, and the same change turns the 1.81 eV in HSE06 into 0.89 eV.", "Some polarisation reaches 1 per μm at 0.95 eV, and at 1.46 eV all of them do, a spread of 0.52 eV. By axis, it is first reached at 0.95 eV across c and 1.46 eV along c.", "Up to 8 eV, the mean ε₂, smoothed, has peaks of 14 at 3.3 eV and 11 at 5.2 eV.", "Light of 589 nm lies above the direct gap, so the index there is the real part of a complex one, which we haven't tested and which can change fast with the wavelength. The mean index doesn't rise from 656 nm to 486, where it is 3.63 and 3.56, so it has no Abbe number.", "Sunlight (AM1.5G) offers 52.1 mA/cm² above the band gap of 0.89 eV, of which a film 500 nm thick on a mirror, with no reflection at its front, absorbs 48.9. With only the radiative loss of a perfect absorber with that gap, a film's efficiency would be 27.2%.", "Without the coupling, by the same functional and shift, absorption would reach 1 per μm at 2.13 eV, which is 0.32 eV above its band gap of 1.81 eV; the spread between polarisations would be 0.39 eV; at 589 nm the absorption would be 0.93 per μm and the index 3.50; a film's efficiency would be 18.9%.", "HSE06's own gap with the coupling is 0.78 eV, where this spectrum takes 0.89."]}, "run_times": {"this_property": ["r²SCAN single point, 2 runs (6 atoms): 6 s (54 k-points) and 10 s (243 k-points) on 4 vCPUs (AMD EPYC).", "r²SCAN single point with band energies, 4 runs (6 atoms, 54 k-points): from 7 s (bands at 3 k-points) to 11 s (bands at 48 k-points) on 4 vCPUs (AMD EPYC), summing to 36 s.", "HSE06 single point with band energies (6 atoms, 54 k-points, bands at 2 k-points): 18 s on 16 vCPUs (AMD EPYC).", "r²SCAN+SOC single point with band energies (6 atoms, 54 k-points, with a search for the band edges over many further k-points): 8 s on 16 vCPUs (AMD EPYC).", "r²SCAN+SOC single point with independent-particle optics (6 atoms, 243 k-points, 15,552-point k-mesh for the optics, 70 empty bands): 11 min on 32 vCPUs (AMD EPYC).", "r²SCAN single point with independent-particle optics (6 atoms, 243 k-points, 15,552-point k-mesh for the optics, 35 empty bands): 3.1 min on 16 vCPUs (AMD EPYC).", "r²SCAN single point with independent-particle optics (6 atoms, 147 k-points, 35 empty bands): 94 s on 4 vCPUs (AMD EPYC).", "Together these used 6.8 vCPU-hours."]}}